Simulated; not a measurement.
{"formula": "YIrZn11", "space_group": "C2/m", "property": "optical response and colour of a metal", "method": {"name": "r²SCAN", "program": "dft", "known_error": "In our tests on 21 metals, its reflectance near 633 nm missed the measured one by 4 percentage points in the median, but by 19 to 28 in copper, TiN and AuAl₂, and in an earlier test by 38 in VN."}, "notes": ["The spectrum is that of independent particles, without local fields or spin–orbit coupling. The free electrons' damping isn't calculated, but taken as 0.1 eV. The transitions between bands are smeared by 0.1 eV, and their lifetimes, which would smooth peaks and dips, are left out.", "A reflectance is a flat surface's at normal incidence, and the colour is that of its mirror reflection in daylight. They and ε are means over polarisations. The film is free-standing and has that mean ε, and the sunlight is AM1.5G. The sphere is far smaller than the wavelength, and a value for a range is a mean over photon energy. The dip is the lowest clear local minimum from 390 to 750 nm, and its place is only rough.", "The lowest plasmon is taken as the first energy at which ε₁ rises through zero with an ε₂ under 2, or under 5 if that zero is sharp. The strongest peak of energy loss can lie far higher. Over 8 eV ε₁ often grazes zero, so the plasmon can be many eV wide, and another zero could have counted. Its energy hasn't been tested against measurement."], "values": {"unscreened_plasma_energy_of_free_electrons_eV": 4.37, "least_unscreened_plasma_energy_over_polarisations_eV": 3.72, "polarisation_of_plasmon_and_onset": "in the direction in which the crystal conducts best", "lowest_plasmon_eV": 13.39, "interband_onset_eV": null, "reflectance_percent": {"450 nm": 53, "550 nm": 56, "633 nm": 65, "650 nm": 66}, "permittivity_at_633_nm": {"ε1": -9.5, "ε2": 18}, "dip_in_reflectance": {"wavelength_nm": 470, "reflectance_percent": 53}, "interband_ε2": {"0.5 eV": 116, "0.75 eV": 61, "1 eV": 50, "1.25 eV": 39, "1.5 eV": 30, "2 eV": 17, "3 eV": 16, "5 eV": 6.8}, "plasmonic_quality_−ε1/ε2_at_633_nm": 0.52, "colour_CIELAB": {"L*": 80, "a*": 5, "b*": 4, "C*": 6}, "sunlight_absorbed_by_an_opaque_piece_percent": 34, "daylight_through_a_10_nm_film_percent": 26, "width_of_hyperbolic_range_eV": 0.0, "absorption_of_a_small_sphere_in_water_um2_per_um3": {"400 to 700 nm": 15, "700 to 1350 nm": 3.7}, "mean_interband_ε2_from_800_to_2500_nm": 53}, "structure": {"cell": {"a": 5.088, "b": 12.57, "c": 6.641, "beta": 111.52}, "sites": [["Y", "2a", 0, 0, 0], ["Ir", "2c", 0, 0, 0.5], ["Zn", "2d", 0, 0.5, 0.5], ["Zn", "4e", 0.25, 0.25, 0], ["Zn", "8j", 0.1085, 0.3902, 0.2163], ["Zn", "8j", 0.1581, 0.1753, 0.3555]], "relaxed_in": "r²SCAN", "starting_structure": "a calculated one from the Alexandria database"}, "ground_state": {"method": "r²SCAN", "program": "dft", "energy_above_hull_meV_per_atom": 29, "magnetic_order": "none"}, "notes_on_the_results": {"notes": ["The free electrons' plasma energy is 4.37 eV (5.0 at 8° from a, 4.4 nearly perpendicular to the ab plane and 3.7 along b). The plasmon is given for light polarised in the direction in which the crystal conducts best. With the transitions between bands, the lowest plasmon lies at 13.39 eV, where that polarisation's ε₁ rises through zero and ε₂, with the free electrons' part, is 0.95.", "For light polarised in the direction in which the crystal conducts best, the ε₂ of the transitions between bands is already over 1 at 0.3 eV, the lowest energy that is looked at, so no onset is given. A clear window, in which it stays under 1 just above the plasmon, is looked for only where the plasmon lies under 5 eV.", "At 633 nm, depending on the polarisation, the reflectance runs from 63 to 65%, a contrast of 2 points.", "The absorption of a small sphere of it in water has no strong, clear peak between 0.5 and 5 eV, but rises to 72 μm² per μm³ by 5 eV. The sphere's plasmon needs ε₁ near −3.5 and a small ε₂.", "From 2.56 eV to 3.12 eV, ε₁ is negative for one polarisation and positive for another. But to count as hyperbolic it has to be larger in size than ε₂ in both, and no such range is 0.05 eV wide. Within that stretch it comes nearest at 2.72 eV, where ε is −4.2 + 16i nearly perpendicular to the bc plane and 0.91 + 16i along b."]}, "run_times": {"this_property": ["r²SCAN single point with independent-particle optics (13 atoms, 375 k-points, 153 bands, k·p interpolation between the k-points): 64 s on 16 vCPUs (AMD EPYC)."]}}